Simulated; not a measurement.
{"formula": "Pd3Cu3Au2", "space_group": "Pmmm", "property": "Mössbauer parameters", "of": {"nucleus": "197Au"}, "method": {"name": "r²SCAN", "program": "dft", "known_error": "Those of linear gold(I) were 11 to 38% too small, and those of square-planar gold(III) up to 1.9 mm/s off, most of all where the measured one is near zero."}, "notes": ["Spin–orbit coupling is left out, which can move the gradients at and beside Au. In our tests it moved some heavy elements' by next to nothing, and Bi's in Bi₂Se₃ by over half.", "Where the asymmetry is near 1, the signs and Vzz's axis say little."], "values": {"sites": {"Au": {"isomer_shift_mm_per_s": null, "quadrupole_splitting_mm_per_s": 0.85, "Vzz_1e21_V_per_m2": 7.28, "asymmetry": 0.81, "Vzz_axis": "along a"}}}, "structure": {"cell": {"a": 3.724, "b": 3.948, "c": 7.814}, "sites": [["Pd", "1a", 0, 0, 0], ["Pd", "1c", 0, 0, 0.5], ["Pd", "1f", 0.5, 0.5, 0], ["Cu", "1h", 0.5, 0.5, 0.5], ["Cu", "2s", 0.5, 0, 0.2511], ["Au", "2r", 0, 0.5, 0.258]], "relaxed_in": "r²SCAN", "starting_structure": "a calculated one from the Alexandria database"}, "ground_state": {"method": "r²SCAN", "program": "dft", "energy_above_hull_meV_per_atom": 28, "magnetic_order": "none"}, "notes_on_the_results": {"notes": ["The parameters are for atoms at rest. Velocities are for the γ ray of 77.3 keV. The splitting has the sign of eQVzz, for the ground level's tabulated quadrupole moment Q of +547 mb (Stone, IAEA, INDC(NDS)-0833, 2021).", "At Au the isomer shift comes out as +1.86 mm/s.", "By Löwdin's projections in the DFT code, Au's d orbitals hold 9.74 electrons, and dxy + dx²−y² − (dxz + dyz)/2 − dz² is 0.00, with z along the axis of Vzz. These counts move charge from anions to cations, so they compare only between sites with like neighbours, and to about 0.03 electron. A positive imbalance makes Vzz more positive, but uneven p orbitals, which aren't counted, often outweigh it.", "The isomer shift is against a source in Pt, from the density at the nucleus by a straight line that is fitted to the measured shifts of 12 sites. It misses those by nearly a fifth of their range, so the shift isn't given as a value."]}, "run_times": {"this_property": ["r²SCAN single point with electric field gradients (8 atoms, 3,360 k-points): 74 s on 4 vCPUs (Intel Xeon).", "r²SCAN single point with electric field gradients on a coarser k-mesh as a check (8 atoms, 1,584 k-points): 62 s on 4 vCPUs (Intel Xeon).", "r²SCAN single point (8 atoms, 770 k-points): 44 s on 4 vCPUs (AMD EPYC).", "Together these used 12 vCPU-minutes."]}}